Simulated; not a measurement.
{"formula": "AgCu2Br6", "space_group": "C2/c", "property": "magnetic ground state among collinear orders", "method": {"name": "r²SCAN+U+rVV10 (U = 3 eV on Cu)", "program": "dft", "known_error": "It can choose the wrong order, or give one to a crystal that really has none, and on three antiferromagnets of divalent Cu in our tests, r²SCAN with a U made the strongest coupling 1.3 to 1.9 times the measured one. Its competing phases and elements may have used any of our builds. Put on one zero, their energies agreed within 0.13 meV per atom in nine of ten, but about one magnetic run in fifty ended in another state."}, "notes": ["The moments are spins alone, and a site's is that within a sphere whose radius is about 0.4 of its atom's shortest bond.", "A label such as Br1 counts that element's sites, in the structure's order."], "caution": "Some of these results are doubtful; see the notes after them.", "values": {"magnetic_order": "ferromagnetic", "kind_of_order_is_decided_in_this_method": false, "net_moment_μB_per_formula_unit": 1.0, "magnetisation_T": 0.049, "site_moments_μB": {"Ag": -0.05, "Cu": 0.25, "Br1": 0.05, "Br2": 0.03, "Br3": 0.11}, "spin_polarisation_at_fermi_level_percent": -90, "whole_band_gap_of_the_insulating_spin_eV": 0.2, "list_of_orders": [{"order": "parallel spins", "energy_meV_per_magnetic_atom": 0}, {"order": "spins opposed in none of the Cu–Cu pairs at 3.84 Å, none at 4.48 Å and half at 5.16 Å", "energy_meV_per_magnetic_atom": 3.1}, {"order": "spins opposed in half of the Cu–Cu pairs at 3.84 Å, none at 4.48 Å and half at 5.16 Å", "energy_meV_per_magnetic_atom": 6.6}, {"order": "spins opposed in half of the Cu–Cu pairs at 3.84 Å, half at 4.48 Å and none at 5.16 Å", "energy_meV_per_magnetic_atom": 9.2}, {"order": "spins opposed in all of the Cu–Cu pairs at 3.84 Å, none at 4.48 Å and all at 5.16 Å", "energy_meV_per_magnetic_atom": 9.5}]}, "structure": {"cell": {"a": 12.259, "b": 10.731, "c": 7.199, "beta": 90.92}, "sites": [["Ag", "4e", 0, 0.1039, 0.25], ["Cu", "8f", 0.1797, 0.4382, 0.3096], ["Br", "8f", 0.1237, 0.0695, 0.6414], ["Br", "8f", 0.1245, 0.265, 0.1137], ["Br", "8f", 0.1308, 0.3923, 0.6177]], "relaxed_in": "r²SCAN+U+rVV10 (U = 3 eV on Cu)", "starting_structure": "a calculated one from the Alexandria database"}, "ground_state": {"method": "r²SCAN+U+rVV10", "program": "dft", "energy_above_hull_meV_per_atom": 97}, "notes_on_the_results": {"notes": ["By their coarse meshes of k-points, the list's energies can be several meV off.", "The polarisation is averaged over about 0.1 eV, and is negative since it favours the minority spin.", "The magnetic order is undecided, since the lowest states are too close to rank with confidence. One of them has opposed spins and no net moment, and the values are for another.", "This is the lowest state found from 12 collinear starts. The list's distances and energies, per Cu, are from rougher runs with fewer k-points, on the structure relaxed from parallel spins. With the full k-points, and relaxed only where that promised a gain, the best other state lies 2.8 meV per Cu higher. The list leaves out further states, from +9.2 up.", "The electrons with a U may settle in several states, and this is the lowest that a search found in this cell.", "It is a half-metal, with its gap in the majority spin. The polarisation's average reaches an edge of that gap, so the polarisation isn't a half-metal's 100% in the other spin, and the crystal may only be near one.", "The crystal comes out as a metal with its U, which suits insulators: a U favours moments, and an order of charges or orbitals that would open a gap can be missed."]}}